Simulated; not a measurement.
{"formula": "BaSr2PbCl8", "space_group": "Pmmm", "property": "electric field gradients and quadrupole couplings", "method": {"name": "r²SCAN+rVV10", "program": "dft", "known_error": "In our tests on 74 crystals, 83 quadrupole couplings of various elements lay typically 10% from the measured ones, and within 25% four times in five, though small ones can be far off."}, "notes": ["The gradients are for atoms at rest. Vzz is the tensor's principal value of largest size. A coupling is the size of eQVzz/h, for the isotope's tabulated quadrupole moment Q (Stone, IAEA, INDC(NDS)-0833, 2021). A site's number counts its element's sites in the structure's order.", "Spin–orbit coupling is left out, which can move the gradients at and beside Pb. In our tests it moved some heavy elements' by next to nothing, and Bi's in Bi₂Se₃ by over half.", "We haven't compared a gradient at Pb with measurement, so the known error doesn't cover it.", "The remaining notes are on the crystal's structure and ground state.", "Without spin–orbit coupling, the gap in r²SCAN+rVV10 of a halide of Tl or Pb is typically about 10% too narrow.", "With spin–orbit coupling a gap in r²SCAN+rVV10 is usually too narrow, so it needn't be nearer the real one than the gap without."], "caution": "Some of these results are doubtful; see the notes after them.", "structure": {"cell": {"a": 4.99, "b": 7.051, "c": 9.909}, "sites": [["Ba", "1a", 0, 0, 0], ["Sr", "2t", 0.5, 0.5, 0.255], ["Pb", "1c", 0, 0, 0.5], ["Cl", "2o", 0.5, 0.262, 0], ["Cl", "2p", 0.5, 0.2476, 0.5], ["Cl", "4u", 0, 0.2562, 0.2579]], "relaxed_in": "r²SCAN+rVV10", "starting_structure": "a calculated one from the Alexandria database"}, "values": {"sites": {"Ba": {"Vzz_1e21_V_per_m2": -0.69, "asymmetry": 0.97, "isotope": "137Ba", "quadrupole_coupling_size_MHz": 3.93, "highest_NQR_line_MHz": 2.25}, "Sr": {"Vzz_1e21_V_per_m2": -0.26, "asymmetry": 0.96, "isotope": "87Sr", "quadrupole_coupling_size_MHz": 1.93, "highest_NQR_line_MHz": 0.296}, "Pb": {"Vzz_1e21_V_per_m2": 2.23, "asymmetry": 0.07}, "Cl1": {"Vzz_1e21_V_per_m2": 1.19, "asymmetry": 0.22, "Vzz_axis": "along c", "isotope": "35Cl", "quadrupole_coupling_size_MHz": 2.35, "highest_NQR_line_MHz": 1.18}, "Cl2": {"Vzz_1e21_V_per_m2": -1.81, "asymmetry": 0.44, "Vzz_axis": "along c", "isotope": "35Cl", "quadrupole_coupling_size_MHz": 3.57, "highest_NQR_line_MHz": 1.84}, "Cl3": {"Vzz_1e21_V_per_m2": 2.23, "asymmetry": 0.57, "Vzz_axis": "towards a neighbouring Pb", "isotope": "35Cl", "quadrupole_coupling_size_MHz": 4.41, "highest_NQR_line_MHz": 2.32}}}, "ground_state": {"method": "r²SCAN+rVV10", "program": "dft", "energy_above_hull_meV_per_atom": 23, "magnetic_order": "none"}, "notes_on_the_results": {"notes": ["By Löwdin's projections, Cl1's p orbital along the axis of Vzz holds 1.83 electrons, and the two across it 1.83 each on average; Cl2's p orbital along the axis of Vzz holds 1.86 electrons, and the two across it 1.82 each on average; Cl3's p orbital along the axis of Vzz holds 1.80 electrons, and the two across it 1.85 each on average. These counts move charge from anions to cations, so they compare only between sites with like neighbours, and to about 0.03 electron. In our tests an imbalance of under 0.2 electron followed the gradient poorly.", "Where the asymmetry is near 1, Vzz's sign and axis say little."]}, "run_times": {"this_property": ["r²SCAN+rVV10 single point with electric field gradients (12 atoms, 108 k-points): 12 s on 4 vCPUs (AMD EPYC).", "r²SCAN+rVV10 single point (12 atoms, 108 k-points): 15 s on 4 vCPUs (AMD EPYC).", "Together these used 1.8 vCPU-minutes."]}}